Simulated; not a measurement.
{"formula": "RbMgRhCl6", "space_group": "P312", "property": "Bader charges", "method": {"name": "r²SCAN+rVV10, with Bader's analysis of the density", "program": "our DFT code", "known_error": "In our tests on over 100 crystals, our DFT code's and VASP's mean charges of an element differed by 0.01 e in the median, and by about 0.3 e at most, in perchlorates, where our DFT code's match a calculation with all the electrons."}, "notes": ["A Bader charge is not an oxidation state: in a salt it's usually smaller, and in an alloy it also counts how the atoms share the space.", "Our own script averages the atoms' charges, and gives any maximum of the density on a bond between two like atoms of a non-metal or metalloid to those atoms.", "The remaining notes are on the crystal's structure and ground state.", "In our tests on compounds of Rh, Ir, Pd, Pt or Au with oxygen or a halogen, the gap in r²SCAN+rVV10 was typically 30 to 50% narrower than HSE06's, which may itself be too wide."], "values": {"mean_charges_e": {"Rb": 0.89, "Mg": 1.73, "Rh": 1.04, "Cl": -0.61}, "mean_basin_volumes_Å3": {"Rb": 28.3, "Mg": 5.4, "Rh": 13.2, "Cl": 29.9}}, "structure": {"cell": {"a": 6.232, "c": 7.357}, "sites": [["Rb", "1a", 0, 0, 0], ["Mg", "1d", "1/3", "2/3", 0.5], ["Rh", "1f", "2/3", "1/3", 0.5], ["Cl", "6l", 0.3691, 0.0167, 0.3149]], "relaxed_in": "r²SCAN+rVV10", "starting_structure": "a calculated one from the Alexandria database"}, "ground_state": {"method": "r²SCAN+rVV10", "program": "our DFT code", "energy_above_hull_meV_per_atom": 31, "magnetic_order": "none"}, "notes_on_the_results": {"notes": ["The basins leave out 9% of the cell, where the density is under 0.001 electrons per bohr³."]}, "run_times": {"this_property": ["Our DFT code, r²SCAN+rVV10 single point with Bader charges (9 atoms, 180 k-points): 23 s on 4 vCPUs (Intel Xeon)."]}}